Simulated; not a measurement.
{"formula": "(XeF2)(N2O4)", "space_group": "P-1", "property": "relaxed structure and formation energy", "method": {"name": "r²SCAN+rVV10", "program": "dft", "known_error": "On crystals of molecules or chains in our tests, it missed measured formation enthalpies by 0.07 eV per atom and volumes by 3% on average. Its competing phases and elements may have used any of our builds. Put on one zero, their energies agreed within 0.13 meV per atom in nine of ten, but about one magnetic run in fifty ended in another state."}, "notes": ["A learned potential took the relaxation's first steps, and DFT finished it. No distortion of lower symmetry was looked for, except any that an order of spins or orbitals brings, so the crystal may be unstable against one.", "The values with spin–orbit coupling rest on a further run, with no atom moved. All the others leave it out.", "The hull is built from a list of measured and predicted phases of these elements, in the same method. Most of those were relaxed by a learned potential and then loosely by DFT, which in a few left the potential's cell as it was.", "The cohesive energy is relative to free atoms, and not to free molecules.", "A label such as O1 counts that element's sites, in the structure's order.", "Our list of phases has no other structure of this formula, so none was compared.", "In a crystal of molecules, the gap in r²SCAN+rVV10 was typically 35 to 45% narrower than by G₀W₀ in our tests."], "values": {"formation_energy_eV_per_atom": -0.386, "energy_above_hull_meV_per_atom": 106, "cohesive_energy_eV_per_atom": 2.91, "band_gap_eV": 2.77, "gap_is_direct": false, "least_direct_gap_eV": 2.92, "density_g_per_cm3": 3.18, "volume_Å3_per_atom": 15.16, "magnetic_order": "none", "formation_energy_with_spin_orbit_eV_per_atom": -0.393, "band_gap_with_spin_orbit_eV": 2.78, "least_direct_gap_with_spin_orbit_eV": 2.94, "dimensions_of_bonding": 0, "is_polar": false, "nearest_neighbours_Å": {"N–O": 1.19, "Xe–F": 2.01}, "neighbours": {"Xe": "2 F at 2.01 Å (180° apart)", "N": "2 O at 1.19 Å (134° apart) and 1 N at 1.78 Å", "O1": "1 N at 1.19 Å", "O2": "1 N at 1.19 Å", "F": "1 Xe at 2.01 Å"}, "lowest_mixture_of_other_formulas": [{"formula": "NO2F", "space_group": "Cc", "share_of_atoms": 0.889, "formation_energy_eV_per_atom": -0.532, "structure_is_by_analogy": true}, {"formula": "Xe", "space_group": "P6_3/mmc", "share_of_atoms": 0.111, "formation_energy_eV_per_atom": -0.171, "structure_is_from": "the Materials Project"}], "energy_above_that_mixture_meV_per_atom": 106}, "structure": {"cell": {"a": 4.544, "b": 5.008, "c": 6.187, "alpha": 79.25, "beta": 88.39, "gamma": 80.56}, "sites": [["Xe", "1a", 0, 0, 0], ["N", "2i", 0.4984, 0.6373, 0.5727], ["O", "2i", 0.2829, 0.8082, 0.5347], ["O", "2i", 0.2885, 0.3907, 0.314], ["F", "2i", 0.2964, 0.233, 0.8536]], "relaxed_in": "r²SCAN+rVV10", "before_relaxation": {"source": "a measured one from the Crystallography Open Database", "space_group": "P-1", "cell": {"a": 4.582, "b": 5.06, "c": 6.276, "alpha": 79.17, "beta": 88.45, "gamma": 81.08}, "sites": [["Xe", "1a", 0, 0, 0], ["N", "2i", 0.4957, 0.6325, 0.5708], ["O", "2i", 0.2797, 0.7988, 0.5317], ["O", "2i", 0.2952, 0.3921, 0.3168], ["F", "2i", 0.2893, 0.2301, 0.857]]}}, "measured": ["Measured at 243 K: a = 4.582 Å, b = 5.060 Å, c = 6.276 Å, α = 79.17°, β = 88.45° and γ = 81.08° (Journal of the American Chemical Society, 2010; COD 4103157). The relaxed volume is 3.4% smaller. In the measured cell, the relaxed fractional coordinates put every atom within 0.06 Å of its measured place."], "notes_on_the_results": {"notes": ["The strongest bonds, judged by their lengths, form separate N₂O₄ and XeF₂ groups, and the shortest contact between those is N–F at 2.68 Å.", "The formation energy is relative to Xe atoms, N₂ molecules, O₂ molecules and F₂ molecules.", "No moments survive from a start with parallel spins.", "The band gap is indirect, from the zone-boundary point k = (0, 0.5, 0) to the zone-boundary point k = (0.5, 0.5, 0). The least direct gap lies at the zone-boundary point k = (0.5, 0.5, 0). Here k is in the reciprocal axes of the conventional cell."]}, "run_times": {"relaxation_and_ground_state": ["r²SCAN+rVV10 single point, 2 runs (9 atoms): 4 s (48 k-points) and 16 s (72 k-points, spin-polarised) on 4 vCPUs (AMD EPYC).", "r²SCAN+rVV10 relaxation (9 atoms, 72 k-points, 12 steps): 13 s on 16 vCPUs (AMD EPYC).", "r²SCAN+rVV10 relaxation (9 atoms, 288 k-points, 2 steps): 25 s on 4 vCPUs (Intel Xeon Platinum 8488C).", "r²SCAN+rVV10 single point with band energies, 3 runs (9 atoms, 72 k-points): from 5 s (bands at 45 k-points) to 22 s (bands at 227 k-points) on 4 vCPUs (Intel Xeon 6975P-C), summing to 35 s.", "r²SCAN+rVV10+SOC single point with band energies (9 atoms, 48 k-points, bands at 14 k-points): 14 s on 4 vCPUs (Intel Xeon Platinum 8488C).", "Together these used 9.7 vCPU-minutes."]}}